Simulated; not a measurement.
{"formula": "RhSnTe", "space_group": "P2_1/c", "property": "phonon spectrum", "method": {"name": "harmonic phonons by finite displacements in r²SCAN", "program": "The DFT code for the forces and phonopy 4.13 for the interpolation, with our own scripts for the force constants and sums", "known_error": "In our tests of r²SCAN on insulators without moments, the highest optical frequency at Γ, without any longitudinal shift, was typically 1.3% from the measured one (91 crystals) and the entropy at 298 K 1.2% (62), with nine in ten within about 6 and 4%, but one soft polar mode was 30% too low."}, "notes": ["The force constants are from frozen waves at 8 distinct wavevectors, on a superlattice that is at least 13 Å across.", "The LO–TO splitting is from Born charges and ε∞ found by perturbation theory with r²SCAN.", "The optical frequencies at Γ are without the shift of the longitudinal modes.", "The sums over the modes are given whether or not the crystal survives to each temperature, and leave out anharmonicity and thermal expansion.", "An instability between the calculated wavevectors could be missed, as could a weak one to a uniform strain.", "The Debye temperature is that of a Debye spectrum with the same mean frequency, and can lie far from the usual one, which rests on the sound waves.", "The dispersion's lines are in the reciprocal axes of the conventional cell, and run from Γ up to the wave that doubles the primitive cell. A point with * is interpolated, which is least sure for the lowest branches, and can make a real mode imaginary. At ζ = 0 the longitudinal modes have their shift for that direction.", "Wavevectors q are in the reciprocal axes of the conventional cell.", "The values leave out spin–orbit coupling."], "caution": "The crystal's structure or ground state is in some doubt; see the notes after the results.", "structure": {"cell": {"a": 6.723, "b": 6.642, "c": 6.815, "beta": 116.92}, "sites": [["Rh", "4e", 0.234, 0.0024, 0.2162], ["Sn", "4e", 0.1506, 0.6517, 0.3344], ["Te", "4e", 0.3441, 0.1283, 0.6316]], "relaxed_in": "r²SCAN", "starting_structure": "a calculated one from the Open Quantum Materials Database"}, "values": {"has_imaginary_modes": false, "highest_frequency_cm-1": 236, "optical_frequencies_at_gamma_cm-1": [65, 67, 90, 94, 97, 98, 111, 114, 117, 129, 131, 138, 142, 143, 150, 152, 156, 160, 161, 166, 176, 179, 182, 182, 182, 187, 191, 192, 194, 217, 221, 226, 226], "highest_longitudinal_frequency_at_gamma_cm-1": 236, "frequencies_at_zone_boundary_cm-1": {"q = (1/2, 0, 0)": [45, 57, 57, 61, 98, 99, 101, 105, 107, 108, 111, 113, 124, 124, 124, 135, 146, 147, 149, 156, 158, 159, 168, 170, 179, 186, 190, 192, 197, 197, 198, 209, 222, 223, 226, 227], "q = (0, 0, 1/2)": [53, 53, 59, 59, 97, 97, 104, 104, 106, 106, 110, 110, 121, 121, 132, 132, 148, 148, 151, 151, 158, 158, 169, 169, 184, 184, 188, 188, 195, 195, 204, 204, 221, 221, 228, 228], "q = (0, 1/2, 0)": [56, 56, 70, 70, 85, 85, 98, 98, 113, 113, 117, 117, 119, 119, 124, 124, 132, 132, 158, 158, 161, 161, 164, 164, 186, 186, 192, 192, 195, 195, 199, 199, 216, 216, 226, 226], "q = (1/2, 0, 1/2)": [68, 68, 76, 76, 80, 80, 107, 107, 110, 110, 118, 118, 124, 124, 128, 128, 133, 133, 144, 144, 154, 154, 171, 171, 183, 183, 190, 190, 196, 196, 201, 201, 220, 220, 224, 224], "q = (1/2, 1/2, 1/2)": [71, 71, 82, 82, 86, 86, 90, 90, 103, 103, 114, 114, 128, 128, 135, 135, 142, 142, 145, 145, 156, 156, 174, 174, 185, 185, 187, 187, 199, 199, 202, 202, 220, 220, 221, 221], "q = (1/2, 1/2, 0)": [75, 75, 82, 82, 91, 91, 95, 95, 105, 105, 108, 108, 122, 122, 129, 129, 147, 147, 152, 152, 160, 160, 169, 169, 186, 186, 197, 197, 200, 200, 203, 203, 219, 219, 224, 224], "q = (0, 1/2, 1/2)": [76, 76, 80, 80, 89, 89, 91, 91, 106, 106, 108, 108, 125, 125, 130, 130, 145, 145, 148, 148, 161, 161, 169, 169, 187, 187, 194, 194, 198, 198, 205, 205, 221, 221, 223, 223]}, "dispersion_cm-1": {"(ζ, 0, 0)": {"ζ = 0": [0, 0, 0, 65, 67, 90, 94, 97, 98, 111, 116, 117, 129, 131, 138, 142, 144, 150, 152, 157, 160, 161, 166, 176, 179, 181, 182, 183, 187, 191, 192, 211, 221, 222, 226, 226], "ζ = 1/4*": [29, 33, 58, 66, 69, 94, 94, 99, 102, 109, 117, 120, 123, 126, 133, 143, 145, 150, 151, 154, 158, 160, 165, 175, 177, 183, 189, 189, 190, 194, 195, 211, 221, 223, 225, 227], "ζ = 1/2": [45, 57, 57, 61, 98, 99, 101, 105, 107, 108, 111, 113, 124, 124, 124, 135, 146, 147, 149, 156, 158, 159, 168, 170, 179, 186, 190, 192, 197, 197, 198, 209, 222, 223, 226, 227]}, "(0, ζ, 0)": {"ζ = 0": [0, 0, 0, 65, 67, 90, 94, 97, 104, 111, 114, 117, 129, 131, 138, 142, 143, 151, 152, 156, 160, 161, 166, 177, 180, 181, 182, 182, 187, 191, 192, 194, 217, 221, 226, 236], "ζ = 1/4*": [29, 39, 60, 72, 75, 80, 95, 99, 100, 113, 113, 117, 122, 124, 134, 138, 142, 154, 154, 156, 157, 158, 162, 171, 181, 185, 187, 190, 191, 193, 194, 199, 217, 219, 224, 233], "ζ = 1/2": [56, 56, 70, 70, 85, 85, 98, 98, 113, 113, 117, 117, 119, 119, 124, 124, 132, 132, 158, 158, 161, 161, 164, 164, 186, 186, 192, 192, 195, 195, 199, 199, 216, 216, 226, 226]}, "(0, 0, ζ)": {"ζ = 0": [0, 0, 0, 65, 67, 90, 94, 97, 98, 111, 116, 117, 129, 131, 138, 142, 145, 150, 152, 158, 160, 161, 166, 176, 179, 181, 182, 182, 187, 191, 192, 204, 221, 226, 226, 228], "ζ = 1/4*": [31, 34, 59, 65, 70, 93, 95, 97, 101, 108, 116, 117, 124, 127, 137, 143, 145, 147, 154, 156, 157, 161, 162, 176, 179, 183, 186, 186, 192, 192, 194, 206, 220, 224, 227, 228], "ζ = 1/2": [53, 53, 59, 59, 97, 97, 104, 104, 106, 106, 110, 110, 121, 121, 132, 132, 148, 148, 151, 151, 158, 158, 169, 169, 184, 184, 188, 188, 195, 195, 204, 204, 221, 221, 228, 228]}}, "density_of_states": {"bin_width_cm-1": 20, "percent_of_modes": [0, 1, 2, 8, 9, 13, 12, 13, 8, 18, 7, 8]}, "mean_frequency_cm-1": 146, "mean_frequency_by_element_cm-1": {"Rh": 171, "Sn": 135, "Te": 132}, "debye_temperature_of_the_mean_frequency_K": 280, "widest_gap_cm-1": 0, "zero_point_energy_meV_per_atom": 27.2, "vibrational_free_energy_meV_per_atom": {"50 K": 27, "100 K": 22, "200 K": 2, "298 K": -31, "600 K": -173, "1000 K": -421}, "vibrational_entropy_J_per_K_mol_atoms": {"50 K": 3.7, "100 K": 12.6, "200 K": 26.7, "298 K": 36.0, "600 K": 53.0, "1000 K": 65.7}, "isochoric_heat_capacity_J_per_K_mol_atoms": {"50 K": 8.1, "100 K": 17.3, "200 K": 22.6, "298 K": 23.8, "600 K": 24.7, "1000 K": 24.8}, "isochoric_specific_heat_at_298_K_J_per_g_K": 0.205, "mean_on_site_force_constant_N_per_m": {"Rh": 191, "Sn": 146, "Te": 143}, "rms_displacement_along_one_axis_at_298_K_Å": {"Rh": 0.067, "Sn": 0.077, "Te": 0.072}, "rms_displacement_along_one_axis_at_0_K_Å": {"Rh": 0.033, "Sn": 0.035, "Te": 0.034}, "rms_displacement_by_axis_at_298_K_Å": {"Rh": {"a": 0.067, "b": 0.064, "c": 0.067}, "Sn": {"a": 0.077, "b": 0.075, "c": 0.075}, "Te": {"a": 0.072, "b": 0.069, "c": 0.073}}}, "ground_state": {"method": "r²SCAN", "program": "dft", "energy_above_hull_meV_per_atom": 0, "magnetic_order": "none"}, "notes_on_the_results": {"notes": ["The zone's boundary is listed only where a wave doubles the cell. The softest mode there has 41% of its kinetic energy on Sn, 34% on Te and 25% on Rh, and moves the atoms mostly along c. Sn moves furthest.", "The spectrum has no gap wider than 6 cm⁻¹.", "The remaining notes are on the crystal's structure and ground state.", "Learned potentials relaxed some other structures of this formula and put them higher, and DFT didn't calculate them, so one may still be lower.", "In r²SCAN, a gap as narrow as this crystal's is often half the real one, or less."]}, "run_times": {"this_property": ["r²SCAN single point, 82 runs: from 23 s (12 atoms, 256 k-points) to 2.7 min (24 atoms, 128 k-points) on 16 vCPUs, summing to 2.0 h.", "r²SCAN DFPT permittivity and Born charges with their ground state (12 atoms, 144 k-points, 320-point k-mesh for the density and further k-points of its own for the field's response): 4.6 min on 16 vCPUs (Intel Xeon).", "phonopy, phonon spectrum and thermal properties from given force constants (12 atoms): 3 s on 4 vCPUs (AMD EPYC).", "phonopy, phonon density of states from given force constants (12 atoms): 2 s on 4 vCPUs (AMD EPYC).", "phonopy, phonon dispersion from given force constants (12 atoms): 1 s on 4 vCPUs (AMD EPYC).", "Together these used 33 vCPU-hours."]}}